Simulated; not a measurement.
{"formula": "Cu2Ga2Te3S", "space_group": "C2", "property": "point defect", "of": {"defect": "Cu vacancy"}, "method": {"name": "r²SCAN+rVV10 supercell at one k-point, searched from several starting structures in PBEsol, corrected for its size, and set against HSE06's band edges", "program": "VASP 6.6.1, with our DFT code for the band edges and the permittivity, and pydefect 0.10.1 for the correction", "known_error": "This sort of defect wasn't checked systematically, but donors' levels deeper than 0.1 eV were 0.4 eV from measured ones on average, and anion vacancies' 0.6 eV; formation energies were 0.5 eV off for Schottky and Frenkel pairs, nearly all in halides, and a like calculation of neutral oxygen vacancies was 0.8 eV off."}, "notes": ["Charges from +1 to −1 were calculated, in a supercell of 48 atoms whose images lie 10.9 Å apart. There, at one mean-value k-point, away from Γ, VASP relaxed six defect structures with PBEsol, and then, with r²SCAN+rVV10, the best at each charge that the defect held. A relaxation stops, often at its first step in the second functional, once it is predicted to gain under 4 meV more in the first or 8 meV in the second, and that gain is counted. One that runs out of steps may have up to 50 meV left. The size correction (after Kumagai and Oba) uses a static permittivity of 12.4 to 13.4 by axis.", "The remaining notes are on the crystal's structure and ground state.", "r²SCAN+rVV10 puts Cu's and Ag's filled d levels too high, so such a compound's gap is typically 0.6 to 1.1 eV too narrow, and can close."], "values": {"host_band_gap_eV": 1.48, "stable_charges": [0, -1], "transition_levels": [{"charges": "0/-1", "above_valence_band_eV": 0.04, "below_conduction_band_eV": 1.44, "kind": "shallow acceptor"}], "formation_energy_with_fermi_level_at_valence_band_top_eV": {"0": 0.42, "-1": 0.46}, "formation_energy_with_fermi_level_in_mid_gap_eV": -0.28, "growth_for_these_energies": {"favours_the_defect": "most", "chemical_potentials_from_elements_at_0_K_eV": {"Cu": -0.29}, "in_equilibrium_with": ["the phases into which the crystal would decompose, in its place", "solid CuGaTe₂ from the Materials Project", "solid Ga₂Te₅ from the Materials Project", "solid CuGa₅Te₈ (structure by analogy)"]}, "opposite_growth": {"chemical_potentials_from_elements_at_0_K_eV": {"Cu": 0.0}, "in_equilibrium_with": ["the phases into which the crystal would decompose, in its place", "elemental Cu"], "adds_to_formation_energy_eV": 0.29}}, "structure": {"cell": {"a": 12.885, "b": 5.837, "c": 5.816, "beta": 116.17}, "sites": [["Cu", "4c", 0.113, 0, 0.8357], ["Ga", "4c", 0.1194, 0.4545, 0.3866], ["Te", "2a", 0, 0.7312, 0], ["Te", "4c", 0.2495, 0.7221, 0.7656], ["S", "2b", 0, 0.2252, 0.5]], "relaxed_in": "r²SCAN+rVV10", "starting_structure": "a calculated one, made by putting other elements into a structure from the Materials Project or the Crystallography Open Database and relaxing it with the learned potential PET-OMat"}, "ground_state": {"method": "r²SCAN+rVV10", "program": "our DFT code", "energy_above_hull_meV_per_atom": 29, "magnetic_order": "none"}, "notes_on_the_results": {"notes": ["Aligned by the mean electrostatic potential, HSE06's valence-band top lies 0.46 eV below r²SCAN+rVV10's, and its conduction-band bottom 0.20 eV above r²SCAN+rVV10's, whose gap is 0.81 eV with the supercell's settings. These values leave out spin–orbit coupling, which narrows the ground state's gap by 0.09 eV. Unless it is said below, a deep level stays put while those edges move, so its depth changes by that edge's shift.", "The level (0/−1) is shallow: no deeper state of its hole was found by a search that began in PBEsol, and a hydrogen-like model with a calculated band mass of 0.44 free-electron masses binds it by roughly 0.036 eV.", "At a charge of −1, its nearest S (at first 2.27 Å away) moves by under 0.05 Å on average, and its 3 nearest Te (at first 2.55 to 2.59 Å away) move about 0.15 Å inwards.", "These energies put the crystal 29 meV per atom above its competing phases of other formulas, which is within the functional's error, so it is taken as level with them, which narrows the chemical potentials' range or fixes them.", "With the Fermi level less than 1.02 eV below the conduction-band bottom its energy is below zero, so it would form until it had pushed the Fermi level back."]}, "run_times": {"this_property": ["Our DFT code, r²SCAN single point, 2 runs (8 atoms): 10 s (48 k-points) and 20 s (200 k-points) on 4 vCPUs (AMD EPYC).", "Our DFT code, r²SCAN single point with band energies, 2 runs (8 atoms): 8 s (5×5×5 k-mesh, bands at 4 k-points) and 17 s (135 k-points, bands at 179 k-points) on 16 vCPUs.", "Our DFT code, r²SCAN single point with band energies (8 atoms, 135 k-points, bands at 5 k-points): 18 s on 4 vCPUs (AMD EPYC).", "Our DFT code, HSE06 single point with band energies (8 atoms, 75 k-points, bands at 2 k-points): 91 s on 16 vCPUs (AMD EPYC).", "Our DFT code, r²SCAN DFPT Γ-point phonons, permittivity and Born charges with their ground state (8 atoms, 135 k-points, 320-point k-mesh for the density and further k-points of its own for the field's response): 5.6 min on 4 vCPUs (AMD EPYC 9R45).", "pydefect, finite-size charge corrections, 5 runs: 2 s each on 4 vCPUs, summing to 10 s.", "Its runs, timed or not, include those on the perfect crystal, and any on an element, but not those behind its hull of competing phases."]}}